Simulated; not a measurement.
{"material": "amorphous B₅₀Si₂₉Zn₁₄P₇ oxide", "family": "silicate glasses and oxynitrides", "design": {"base": "B", "second": "Si", "second_percent": 29, "third": "Zn", "third_percent": 14, "fourth": "P", "fourth_percent": 7, "nitrogen": 0}, "nominal_atomic_percent": {"B": 18.9, "O": 62.19, "P": 2.65, "Si": 10.96, "Zn": 5.29}, "method": "One cell of this glass, which learned potentials quenched from the melt and DFT then relaxed. One cell's values scatter about the glass's. Springs kept the hot anions from pairing. So fast a quench leaves more disorder than a real glass has, and the composition may really crystallise or unmix. VASP then calculated the cells in r²SCAN+rVV10 at one k-point, without spin. A cell counts as relaxed if no force is over 0.15 eV/Å. A learned potential proposes how the ions follow a strain or a field, and directions in which it slides are pinned. That can leave one cell's modulus a fifth too high. The moduli are Voigt's averages, an upper bound. Neighbours are counted within 1.32 times the cation's usual distance to its three nearest anions, and their means are over the cations. The mean bond length averages each kind of bond's median. The formation energy is from the elements' crystals and molecules, whose runs had their own cutoff and k-meshes, with no correction. The electrons' responses are plain r²SCAN's. The spectrum is of independent electrons on a finer mesh, with the empty bands raised by HSE06's shift. Tauc's line is fitted where α is 30,000 to 200,000 per cm, and no gap is given where it ends well below the cells' lowest transitions. The index is at 633 nm, from ε∞ in a finite field, with that spectrum's dispersion.", "check_against_measurements": {"summary": "Against measurements on dense films and bulk glasses of oxides and oxynitrides, this method's mean error, and its root-mean-square error in a change, were: density 1% low and 5% (45 cases); Young's modulus 18% low and 21% (29 cases); index 1% high and 3% (34 cases); dielectric constant κ 3% low and 37% (76 cases); Tauc gap 13% low and 23% (31 cases, and 1 with no value). Over amorphous materials of all sorts, they were 1% high and 2% for 50 bond lengths, and 1% high and 13% for 53 coordination numbers. No formation energy or thermal conductivity was compared.", "properties": {"density": {"bar": "met", "least_change_taken_as_resolved": "12%"}, "Young's modulus": {"bar": "missed, with an error in a change of 21% (23% among films), against a bar of 11% and 64% for predicting no change", "least_change_taken_as_resolved": "26%"}, "refractive index": {"bar": "missed, with an error in a change of 4.1% among films, against a bar of 3.5% and 19% for predicting no change", "least_change_taken_as_resolved": "7%"}, "dielectric constant κ": {"bar": "missed, with an error in a change of 37% (45% among films), against a bar of 15% and 90% for predicting no change", "least_change_taken_as_resolved": "57%"}, "Tauc gap": {"bar": "missed, with an error in a change of 23%, against a bar of 9% and 39% for predicting no change", "least_change_taken_as_resolved": "26%"}, "mean bond length": {"bar": "missed, with an error in a change of 2.7% among films, against a bar of 2% and 22% for predicting no change", "least_change_taken_as_resolved": "4%"}, "mean coordination number": {"bar": "missed, with an error in a change of 13% (15% among films), against a bar of 10% and 69% for predicting no change", "least_change_taken_as_resolved": "17%"}}}, "atoms_in_the_cell": {"B": 19, "O": 63, "P": 3, "Si": 11, "Zn": 5}, "density_g_per_cm3": 2.425, "youngs_modulus_gpa": 51.127, "mean_coordination": 3.5, "mean_bond_length_angstrom": 1.56, "formation_energy_ev_per_atom": -2.529, "static_dielectric_constant": 4.625, "refractive_index": 1.515, "tauc_gap_ev": 6.677, "bulk_modulus_gpa": 32.12, "shear_modulus_gpa": 20.704, "electronic_dielectric_constant": 2.268, "hse06_gap_between_levels_at_gamma_ev": 6.063, "failures": [], "structure_from_the_learned_potential": {"cubic_cell_side_angstrom": 11.008, "positions_angstrom": {"B": [[3.634, 9.885, 6.336], [0.013, 4.275, 5.013], [6.389, 6.706, 10.641], [4.067, 6.492, 9.886], [2.308, 7.746, 10.937], [6.908, 8.703, 0.931], [10.173, 9.311, 7.958], [7.687, 0.932, 7.849], [6.342, 4.448, 10.458], [0.253, 7.734, 9.527], [10.301, 10.542, 5.88], [4.463, 0.395, 10.624], [6.674, 7.014, 5.638], [10.175, 4.009, 0.017], [6.837, 8.188, 7.865], [4.892, 9.65, 8.685], [1.76, 3.286, 8.253], [5.745, 3.939, 1.833], [7.742, 2.37, 5.794]], "O": [[6.904, 5.623, 9.919], [4.662, 10.288, 9.885], [7.984, 3.712, 5.478], [5.93, 8.776, 8.719], [5.703, 6.714, 4.728], [9.841, 9.509, 6.643], [10.873, 3.06, 5.668], [0.27, 4.26, 0.575], [9.015, 4.872, 7.624], [6.534, 4.33, 0.787], [3.878, 2.57, 5.45], [7.804, 6.326, 5.785], [8.022, 0.884, 9.269], [10.243, 10.474, 4.508], [3.92, 1.535, 10.078], [6.266, 1.428, 2.977], [3.685, 5.064, 4.228], [10.855, 0.589, 6.521], [1.75, 1.241, 4.928], [2.16, 5.584, 6.338], [1.225, 9.436, 3.605], [9.765, 10.137, 8.993], [4.027, 9.77, 7.63], [10.088, 5.23, 5.199], [7.889, 9.638, 1.0], [5.032, 6.799, 10.823], [6.246, 2.139, 5.715], [3.671, 1.122, 3.196], [2.039, 7.039, 4.094], [7.182, 10.179, 3.986], [9.129, 3.839, 10.34], [4.781, 0.415, 0.942], [6.429, 8.142, 6.464], [4.031, 10.987, 5.604], [4.365, 6.349, 8.636], [2.82, 8.954, 5.751], [8.267, 1.424, 4.873], [10.09, 7.981, 3.844], [5.23, 4.324, 6.62], [4.775, 2.991, 1.635], [5.94, 4.578, 3.025], [3.011, 3.652, 8.827], [9.667, 0.339, 0.094], [3.066, 8.371, 0.851], [7.995, 7.74, 8.274], [8.64, 0.771, 2.393], [0.698, 3.995, 8.635], [1.744, 2.257, 7.352], [10.438, 1.579, 9.091], [10.633, 6.58, 9.831], [8.15, 2.062, 7.226], [1.107, 4.502, 4.225], [7.039, 10.904, 7.366], [4.847, 2.102, 7.726], [2.711, 6.48, 10.413], [1.199, 8.294, 10.382], [5.692, 8.888, 1.497], [4.554, 6.665, 2.365], [10.35, 9.83, 2.102], [11.004, 8.317, 8.308], [7.242, 7.558, 0.23], [3.746, 8.946, 3.27], [5.538, 3.653, 9.71]], "P": [[5.097, 2.854, 6.366], [10.666, 9.279, 3.546], [9.499, 0.532, 9.586]], "Si": [[2.474, 8.571, 4.199], [0.8, 1.825, 6.095], [4.297, 8.197, 1.931], [7.569, 0.686, 3.618], [8.704, 5.011, 6.033], [3.342, 1.18, 4.755], [4.334, 2.748, 9.139], [2.222, 5.561, 4.746], [4.882, 1.461, 2.181], [5.001, 5.753, 3.621], [9.084, 10.603, 1.429]], "Zn": [[8.862, 6.228, 8.976], [6.93, 10.031, 5.765], [1.096, 5.234, 10.065], [9.716, 3.265, 8.39], [3.748, 5.44, 7.191]]}}, "structure_relaxed_by_dft": {"cubic_cell_side_angstrom": 10.996, "positions_angstrom": {"B": [[3.64, 9.877, 6.348], [0.044, 4.242, 4.989], [6.388, 6.722, 10.611], [4.056, 6.493, 9.862], [2.301, 7.738, 10.918], [6.875, 8.725, 0.922], [10.034, 9.28, 7.944], [7.612, 0.963, 7.864], [6.369, 4.463, 10.436], [0.244, 7.75, 9.488], [10.24, 10.502, 5.862], [4.479, 0.383, 10.617], [6.705, 7.03, 5.623], [10.106, 4.006, 0.028], [6.891, 8.211, 7.855], [4.916, 9.624, 8.686], [1.756, 3.254, 8.254], [5.782, 3.955, 1.829], [7.737, 2.385, 5.786]], "O": [[6.924, 5.647, 9.888], [4.664, 10.251, 9.889], [7.999, 3.721, 5.463], [5.972, 8.76, 8.722], [5.723, 6.727, 4.724], [9.704, 9.506, 6.626], [10.897, 3.025, 5.647], [0.217, 4.278, 0.573], [9.02, 4.868, 7.612], [6.572, 4.355, 0.779], [3.866, 2.57, 5.476], [7.835, 6.338, 5.761], [7.96, 0.918, 9.288], [10.216, 10.425, 4.484], [3.966, 1.527, 10.048], [6.307, 1.437, 2.952], [3.713, 5.051, 4.245], [10.829, 0.547, 6.5], [1.778, 1.179, 4.952], [2.127, 5.474, 6.34], [1.199, 9.384, 3.58], [9.603, 10.103, 8.979], [4.053, 9.726, 7.628], [10.116, 5.206, 5.189], [7.833, 9.682, 1.003], [5.028, 6.768, 10.804], [6.239, 2.176, 5.668], [3.713, 1.141, 3.214], [2.054, 7.013, 4.141], [7.193, 10.171, 3.991], [9.087, 3.818, 10.297], [4.78, 0.421, 0.951], [6.468, 8.16, 6.454], [4.081, 10.965, 5.611], [4.331, 6.409, 8.599], [2.774, 8.991, 5.758], [8.275, 1.422, 4.886], [10.081, 7.927, 3.855], [5.23, 4.343, 6.609], [4.815, 3.003, 1.627], [5.971, 4.59, 3.026], [3.025, 3.639, 8.802], [9.641, 0.329, 0.082], [3.053, 8.348, 0.861], [8.074, 7.792, 8.248], [8.687, 0.773, 2.411], [0.697, 3.958, 8.657], [1.728, 2.209, 7.369], [10.388, 1.526, 9.047], [10.624, 6.585, 9.8], [8.107, 2.075, 7.228], [1.131, 4.467, 4.18], [6.932, 10.934, 7.391], [4.892, 2.122, 7.711], [2.698, 6.461, 10.401], [1.21, 8.297, 10.335], [5.661, 8.884, 1.503], [4.547, 6.652, 2.374], [10.301, 9.752, 2.092], [10.954, 8.358, 8.287], [7.225, 7.594, 0.207], [3.727, 8.929, 3.288], [5.548, 3.677, 9.697]], "P": [[5.105, 2.876, 6.352], [10.634, 9.229, 3.539], [9.43, 0.516, 9.57]], "Si": [[2.452, 8.555, 4.216], [0.804, 1.774, 6.097], [4.279, 8.184, 1.946], [7.594, 0.689, 3.617], [8.726, 5.019, 6.019], [3.37, 1.168, 4.77], [4.362, 2.753, 9.124], [2.235, 5.515, 4.748], [4.909, 1.474, 2.178], [5.021, 5.751, 3.63], [9.072, 10.588, 1.424]], "Zn": [[8.851, 6.225, 8.959], [6.864, 10.077, 5.771], [1.08, 5.234, 10.063], [9.701, 3.245, 8.378], [3.714, 5.405, 7.217]]}}, "run_times": ["melt and quench on the learned potential PET-MAD-S 1.6 (with VASP's single points, to correct its pressure), 6 runs (97 to 102 atoms): 6,932 to 7,631 s each on 4 vCPUs (AMD EPYC).", "r²SCAN+rVV10 relaxation in VASP, 6 runs (97 to 102 atoms): 657 to 2,214 s each on 16 vCPUs (AMD EPYC, Intel Xeon).", "r²SCAN response to a field in VASP, 4 runs (101 to 102 atoms): 1,015 to 1,753 s each on 16 vCPUs (AMD EPYC, Intel Xeon).", "r²SCAN response to a field in VASP (again, by damped steps, as the Born charges had missed their sum rule), 3 runs (101 to 102 atoms): 1,061 to 2,801 s each on 16 vCPUs (AMD EPYC, Intel Xeon).", "r²SCAN+rVV10 force constants in VASP, 4 runs (101 to 102 atoms): 840 to 1,342 s each on 16 vCPUs (AMD EPYC, Intel Xeon).", "r²SCAN+rVV10 elastic constants in VASP, 4 runs (97 to 101 atoms): 1,995 to 2,728 s each on 16 vCPUs (AMD EPYC, Intel Xeon).", "HSE06 levels in VASP, 4 runs (101 to 102 atoms): 131 to 388 s each on 16 vCPUs (AMD EPYC, Intel Xeon).", "r²SCAN optical spectrum in VASP, 4 runs (101 to 102 atoms): 517 to 909 s each on 16 vCPUs (AMD EPYC, Intel Xeon).", "r²SCAN+rVV10 elastic constants in VASP, with no result, 2 runs: 2,235 to 2,305 s each on 16 vCPUs (AMD EPYC)."]}